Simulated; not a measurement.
{"formula": "MgZnTe2", "space_group": "P-4m2", "property": "point defect", "of": {"defect": "Zn vacancy"}, "method": {"name": "r²SCAN+rVV10 supercell at one k-point, searched from several starting structures in PBEsol, corrected for its size, and set against HSE06's band edges", "program": "VASP 6.6.1, with our DFT code for the band edges and the permittivity, and pydefect 0.10.1 for the correction", "known_error": "This sort of defect wasn't checked systematically, but donors' levels deeper than 0.1 eV were 0.4 eV from measured ones on average, and anion vacancies' 0.6 eV, and localised holes were up to 0.8 eV too deep; formation energies were 0.5 eV off for Schottky and Frenkel pairs, nearly all in halides, and a like calculation of neutral oxygen vacancies was 0.8 eV off."}, "notes": ["Charges from +4 to −2 were calculated, in a supercell of 48 atoms whose images lie 11.7 Å apart. There, at one mean-value k-point, away from Γ, VASP relaxed 40 defect structures with PBEsol, and then, with r²SCAN+rVV10, the best at each charge that the defect held. A relaxation stops, often at its first step in the second functional, once it is predicted to gain under 4 meV more in the first or 8 meV in the second, and that gain is counted. One that runs out of steps may have up to 50 meV left. The size correction (after Kumagai and Oba) uses a static permittivity of 8.6 to 8.8 by axis.", "At a charge of 0 or above, the vacancy's holes can bond the anions around it in many ways. So further starting structures brought those anions together, or moved one towards the empty site. The most promising new structures, if any, were also relaxed in r²SCAN+rVV10, and count where it finds them clearly lower. A still lower one isn't ruled out.", "The remaining notes are on the crystal's structure and ground state.", "The gap in r²SCAN+rVV10 is typically 20 to 30% too narrow, by our tests.", "With spin–orbit coupling a gap in r²SCAN+rVV10 is usually too narrow, so it needn't be nearer the real one than the gap without."], "caution": "Some of these results are doubtful; see the notes after them.", "structure": {"cell": {"a": 4.409, "c": 6.319}, "sites": [["Mg", "1a", 0, 0, 0], ["Zn", "1c", 0.5, 0.5, 0.5], ["Te", "2g", 0, 0.5, 0.2651]], "relaxed_in": "r²SCAN+rVV10", "starting_structure": "a calculated one, made by putting other elements into a structure from the Materials Project or the Crystallography Open Database and relaxing it with the learned potential PET-OMat"}, "values": {"host_band_gap_eV": 2.54, "stable_charges": [2, -1, -2], "further_charges_may_be_stable": true, "transition_levels": [{"charges": "+2/-1", "above_valence_band_eV": null, "below_conduction_band_eV": null}, {"charges": "-1/-2", "above_valence_band_eV": 1.15, "below_conduction_band_eV": 1.4, "kind": "hole localised at the defect"}], "formation_energy_with_fermi_level_at_valence_band_top_eV": {"+3": 1.89, "+2": 1.63, "0": 2.19, "-1": 2.46, "-2": 3.61}, "formation_energy_with_fermi_level_in_mid_gap_eV": 1.07, "growth_for_these_energies": {"favours_the_defect": "most", "chemical_potentials_from_elements_at_0_K_eV": {"Zn": -0.98}, "in_equilibrium_with": ["the phases into which the crystal would decompose, in its place", "solid MgTe from the Materials Project", "solid ZnTe from the Materials Project", "solid MgTe₂ from the Materials Project"]}, "opposite_growth": {"chemical_potentials_from_elements_at_0_K_eV": {"Zn": 0.0}, "in_equilibrium_with": ["the phases into which the crystal would decompose, in its place", "elemental Zn"], "adds_to_formation_energy_eV": 0.98}, "unpaired_electrons": {"+2": 0, "-1": 1, "-2": 0}, "capture_of_a_carrier": {"charge_before": -1, "captures": "electron", "zero_phonon_line_eV": 1.4, "relaxation_energy_eV": 0.37, "mean_phonon_energy_meV": 22, "huang_rhys_factor": 17.1, "classical_barrier_to_nonradiative_capture_eV": 0.71, "emission_peak_if_radiative_eV": 1.03, "emission_width_at_300_K_eV": 0.34}}, "ground_state": {"method": "r²SCAN+rVV10", "program": "our DFT code", "energy_above_hull_meV_per_atom": 21, "magnetic_order": "none"}, "notes_on_the_results": {"notes": ["Aligned by the mean electrostatic potential, HSE06's valence-band top lies 0.27 eV below r²SCAN+rVV10's, and its conduction-band bottom 0.17 eV above r²SCAN+rVV10's, whose gap is 2.11 eV with the supercell's settings. These values leave out spin–orbit coupling, which narrows the ground state's gap by 0.26 eV. Unless it is said below, a deep level stays put while those edges move, so its depth changes by that edge's shift.", "The level (+2/−1) isn't settled, since if the localised hole comes out too deep, it comes out too near the valence band. The crossing (+2/−2) doesn't depend on that, and lies 0.50 eV above the valence-band top. At the level (−1/−2) the hole is localised on a single Te (one with 2 Mg and 1 Zn neighbours). Its energy is taken from the orbital that it empties, in the distorted cell with that orbital filled, since r²SCAN would spread it out, and moves with the valence-band top from r²SCAN to HSE06.", "At a charge of −2, its 4 nearest Te (at first 2.66 Å away) move about 0.1 Å inwards. At a charge of +2, one Te atom nearby moves 3.3 Å, into the empty site, and then has 3 Te at 2.87 to 2.96 Å. At a charge of −1 the defect has the localised hole. 61% of its orbital is on one Te, with 7% on another Te nearby. The first Te's bond to Zn, of 2.58 Å, lengthens by 0.10 Å, and its 2 bonds to Mg, of 2.71 Å, lengthen by 0.09 Å. The Te moves 0.32 Å relative to those neighbours.", "At a charge of 0 it or the atoms near it can rearrange, but the best such structure that was found misses being stable by 0.00 eV where it comes nearest: its 4 nearest Te (at first 2.66 Å away) move by up to 0.6 Å inwards, and two Te have formed a bond of 2.83 Å.", "These energies put the crystal 21 meV per atom above its competing phases of other formulas, which is within the functional's error, so it is taken as level with them, which narrows the chemical potentials' range or fixes them.", "At a charge of −1 the defect can capture an electron from the conduction-band bottom, which frees 1.40 eV. The atoms then move, by 4.9 amu^½ Å in mass-weighted distance, and give 0.37 eV to phonons, so the emission peaks at 1.03 eV. Of that relaxation, 0.10 eV is the correction for the cell's size, mostly for the ions' polarisation beyond it. The motion and its forces are only those within the cell. By the forces that set off that motion, the phonons' mean energy is 22 meV, and so the Huang–Rhys factor is 17. That makes the band 0.21 eV wide at half its height in the cold, and 0.34 eV at 300 K. The two states' parabolas cross 0.71 eV up, which is the classical barrier to capture without light. Any error in HSE06's gap passes into these energies. Stiff modes rule the phonons' mean energy, so the Huang–Rhys factor is a lower bound. In our tests in GaN, this method's emission peaks were 0.15 to 0.9 eV too low.", "These numbers aren't settled, and are only for information. Counted from the valence-band top, the runs put the level (+2/−1) at 0.28 eV.", "With the Fermi level less than 0.74 eV below the conduction-band bottom its energy is below zero, so it would form until it had pushed the Fermi level back.", "At a charge of +2 it has in effect become Te on Zn's site beside a vacancy of Te. No barrier to that change was calculated, so a plain vacancy may persist, with other levels. Only the nearest neighbours are listed, so longer bonds may be left out. HSE06 often makes so wide a gap too narrow, by a few tenths of an eV or, in the widest, by over 2 eV, so levels may lie further from one edge or both than is given, and one just inside the true gap may be missed. The edges' error also passes into the formation energies of charged states, and of those with a shallow or localised carrier.", "The remaining notes are on the crystal's structure and ground state.", "Another structure of this formula, one from Alexandria in space group I-42d, lies 6 meV per atom below the crystal."]}, "run_times": {"this_property": ["Our DFT code, r²SCAN single point, 2 runs (4 atoms): 5 s (72 k-points) and 7 s (294 k-points) on 4 vCPUs (AMD EPYC).", "Our DFT code, r²SCAN single point with band energies, 2 runs (4 atoms, 72 k-points): 5 s (bands at 10 k-points) and 9 s (bands at 63 k-points) on 4 vCPUs (AMD EPYC).", "Our DFT code, HSE06 single point with band energies (4 atoms, 72 k-points, bands at 2 k-points): 29 s on 16 vCPUs (AMD EPYC).", "Our DFT code, r²SCAN single point with band energies (4 atoms, 245 k-points, bands at 4 k-points): 4 s on 4 vCPUs (Intel Xeon 6975P-C).", "Our DFT code, r²SCAN DFPT Γ-point phonons, permittivity and Born charges with their ground state (4 atoms, 108 k-points, 256-point k-mesh for the density and further k-points of its own for the field's response): 42 s on 4 vCPUs (Intel Xeon 6975P-C).", "pydefect, finite-size charge corrections, 51 runs: 2 to 4 s each on 4 vCPUs (AMD EPYC), summing to 1.9 min.", "Its runs, timed or not, include those on the perfect crystal, and any on an element, but not those behind its hull of competing phases."]}}